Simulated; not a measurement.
{"formula": "Cd2Sn2SbP3", "space_group": "C2", "property": "band gap under pressure", "method": {"name": "r²SCAN+rVV10, from cells of slightly less and more volume with the shape and atoms relaxed, at 0 K", "program": "dft", "known_error": "In our tests of r²SCAN on nine mostly stiff crystals without moments, the gap's dE/d ln V was on average 1.0 eV from the measured one and its dE/dP 7 meV per GPa, though a soft crystal's error per GPa can be many times that."}, "notes": ["The remaining notes are on the crystal's structure and ground state.", "The ground state's two gaps alone don't show whether spin–orbit coupling has inverted the bands."], "caution": "Some of these results are doubtful; see the notes after them.", "structure": {"cell": {"a": 13.273, "b": 6.029, "c": 6.097, "beta": 116.65}, "sites": [["Cd", "4c", 0.1358, 0, 0.8632], ["Sn", "4c", 0.1286, 0.5332, 0.3909], ["Sb", "2a", 0, 0.2603, 0], ["P", "2b", 0, 0.7672, 0.5], ["P", "4c", 0.2505, 0.2739, 0.7393]], "relaxed_in": "r²SCAN+rVV10", "starting_structure": "a calculated one from the Open Quantum Materials Database"}, "values": {"gap_slope_with_pressure_meV_per_GPa": 69.2, "gap_slope_with_log_volume_eV": -4.16, "least_direct_gap_slope_with_log_volume_eV": -4.16, "hydrostatic_bulk_modulus_GPa": 60.1}, "ground_state": {"method": "r²SCAN+rVV10", "program": "dft", "energy_above_hull_meV_per_atom": 25, "band_gap_eV": 0.46, "band_gap_with_spin_orbit_eV": 0.41, "magnetic_order": "none"}, "notes_on_the_results": {"notes": ["With 2% less and more volume (steps of 0.02 in ln V), and the shape and atoms relaxed, the pressure changes by +1.26 and −1.15 GPa, which is a bulk modulus of 60.1 GPa. Each 1% of volume changes a by 0.33%, b by 0.35% and c by 0.32%, and the angles too.", "The r²SCAN+rVV10 gap changes by +82 meV when squeezed and by −84 meV when stretched, so dE/d ln V is −4.16 eV and dE/dP is 69.2 meV per GPa.", "The gap stays direct, so the least direct gap has nearly the same slope.", "Spin–orbit coupling may invert the bands, and these values, which leave it out, could then be far off.", "The remaining notes are on the crystal's structure and ground state.", "In r²SCAN+rVV10, a gap as narrow as this crystal's is often half the real one, or less."]}, "run_times": {"this_property": ["r²SCAN+rVV10 relaxation in a fixed cell, 7 runs (8 atoms, 200 k-points): from 9 s (1 step) to 24 s (5 steps) on 16 vCPUs (AMD EPYC), summing to 2.0 min.", "r²SCAN+rVV10 single point with band energies, 2 runs (8 atoms, 120 k-points, bands at 48 k-points): 8 to 10 s each on 16 vCPUs (AMD EPYC).", "r²SCAN+rVV10 single point with band energies (8 atoms, 96 k-points, bands at 48 k-points): 18 s on 4 vCPUs (AMD EPYC).", "Together these used 38 vCPU-minutes."]}}